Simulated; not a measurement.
{"formula": "Ti3Fe2Ga", "space_group": "P4/mmm", "property": "optical response and colour of a metal", "method": {"name": "r²SCAN", "program": "dft", "known_error": "In our tests on 21 metals, its reflectance near 633 nm missed the measured one by 4 percentage points in the median, but by 19 to 28 in copper, TiN and AuAl₂, and in an earlier test by 38 in VN."}, "notes": ["The spectrum is that of independent particles, without local fields or spin–orbit coupling. The free electrons' damping isn't calculated, but taken as 0.1 eV. The transitions between bands are smeared by 0.1 eV, and their lifetimes, which would smooth peaks and dips, are left out.", "A reflectance is a flat surface's at normal incidence, and the colour is that of its mirror reflection in daylight. They and ε are means over polarisations. The film is free-standing and has that mean ε, and the sunlight is AM1.5G. The sphere is far smaller than the wavelength, and a value for a range is a mean over photon energy. The dip is the lowest clear local minimum from 390 to 750 nm, and its place is only rough.", "These are the figures of the magnetic order that is given, and can change much with that order. The plasma energy and colour can be far off if the moments are false.", "The lowest plasmon is taken as the first energy at which ε₁ rises through zero with an ε₂ under 2, or under 5 if that zero is sharp. The strongest peak of energy loss can lie far higher. Over 8 eV ε₁ often grazes zero, so the plasmon can be many eV wide, and another zero could have counted. Its energy hasn't been tested against measurement.", "The remaining notes are on the crystal's structure and ground state.", "r²SCAN puts the magnetic metals Cr, Fe and Co too low in energy beside many of their compounds, so one that has been made can seem unstable, most of all where that element is among its competing phases.", "r²SCAN can give a metal moments that are too large, or that the real one lacks, and can choose the wrong order."], "caution": "The crystal's structure or ground state is in some doubt; see the notes after the results.", "structure": {"cell": {"a": 3.062, "c": 9.076}, "sites": [["Ti", "1a", 0, 0, 0], ["Ti", "2g", 0, 0, 0.3174], ["Fe", "2h", 0.5, 0.5, 0.1686], ["Ga", "1d", 0.5, 0.5, 0.5]], "relaxed_in": "r²SCAN", "starting_structure": "a calculated one from the Alexandria database"}, "values": {"unscreened_plasma_energy_of_free_electrons_eV": 3.07, "least_unscreened_plasma_energy_over_polarisations_eV": 1.37, "polarisation_of_plasmon_and_onset": "across c", "lowest_plasmon_eV": 15.57, "interband_onset_eV": null, "reflectance_percent": {"450 nm": 50, "550 nm": 52, "633 nm": 55, "650 nm": 55}, "permittivity_at_633_nm": {"ε1": 4.3, "ε2": 25}, "dip_in_reflectance": {"wavelength_nm": 420, "reflectance_percent": 49}, "interband_ε2": {"0.5 eV": 55, "0.75 eV": 43, "1 eV": 27, "1.25 eV": 27, "1.5 eV": 30, "2 eV": 24, "3 eV": 19, "5 eV": 9.6}, "colour_CIELAB": {"L*": 78, "a*": 2, "b*": 2, "C*": 3}, "sunlight_absorbed_by_an_opaque_piece_percent": 44, "daylight_through_a_10_nm_film_percent": 21, "width_of_hyperbolic_range_eV": 0.0, "absorption_of_a_small_sphere_in_water_um2_per_um3": {"400 to 700 nm": 11, "700 to 1350 nm": 4.2}, "mean_interband_ε2_from_800_to_2500_nm": 35}, "ground_state": {"method": "r²SCAN", "program": "dft", "energy_above_hull_meV_per_atom": 24, "magnetic_order": "antiferromagnetic", "kind_of_order_is_decided_in_this_method": false}, "notes_on_the_results": {"notes": ["The free electrons' plasma energy is 3.07 eV (3.6 across c and 1.4 along c). The plasmon is given for light polarised across c, where the crystal conducts best. That polarisation's ε₁ first rises through zero at 0.94 eV, but with an ε₂ of 30 that is too damped to count as a plasmon. The lowest zero that is sharp, or has little loss, is the plasmon at 15.57 eV.", "For light polarised across c, the ε₂ of the transitions between bands is already over 1 at 0.3 eV, the lowest energy that is looked at, so no onset is given. A clear window, in which it stays under 1 just above the plasmon, is looked for only where the plasmon lies under 5 eV.", "The absorption of a small sphere of it in water has no strong, clear peak between 0.5 and 5 eV, but rises to 55 μm² per μm³ by 5 eV. The sphere's plasmon needs ε₁ near −3.5 and a small ε₂.", "From 0.3 eV, the lowest energy that is looked at, to 0.90 eV, ε₁ is negative for one polarisation and positive for another, and that is the widest of several such stretches. But to count as hyperbolic it has to be larger in size than ε₂ in both, and no such range is 0.05 eV wide. Within that stretch it comes nearest at 0.34 eV, where ε is −61 + 85i across c and 43 + 66i along c.", "The remaining notes are on the crystal's structure and ground state.", "The magnetic order is undecided, since the lowest states are too close to rank with confidence."]}, "run_times": {"this_property": ["r²SCAN single point with independent-particle optics (12 atoms, 512 k-points, 128-point k-mesh for the optics, 187 bands, k·p interpolation between the k-points, spin-polarised): 85 s on 16 vCPUs (AMD EPYC)."]}}